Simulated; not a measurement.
{"material": "WNi4", "structure_type": "space group I4/m", "space_group": "I4/m (87)", "method": "Plane-wave PAW DFT, on a perfect, fully ordered crystal. r²SCAN, PBEsol and RPBE each relaxed it at 0 K within its space group, and searched its primitive cell for a lower electronic or magnetic state. Each keeps its own lattice. The main method is r²SCAN, whose lattice and moments any further method takes, with no such search. Spin–orbit coupling is left out unless it's named. Each film or square line is a flawless single crystal at 295 K, with the bulk's bands, and with walls that are assumed to scatter every electron diffusely. Grain boundaries, liners, surface states and confinement are left out, so the narrowest widths only show that model's limit. It's solved in the relaxation-time approximation, in which each state takes the transport time of the nearest patch of the Fermi surface in the bulk's full Boltzmann solution for scattering by phonons. A mean is over 192 evenly spread orientations, as for long grains in series.", "lab_check": "This model passed its lab check on elemental metals' films. With diffuse faces the main method differed from 16 measured rises in resistivity of thin single-crystal films, of 6 elemental metals and nearly all from one laboratory, by 39% on average (12 too low), where our limit for passing is 50%, and gave about half of the one magnet's. It differed from 12 less certain values by a factor of 1.5 on average. An earlier study of this model missed a stricter limit on more films. Lines are unchecked. No compound has a firm check.", "conventional_cell_by_method": {"r²SCAN": {"a_A": 5.6816, "c_A": 3.5169}, "PBEsol": {"a_A": 5.6656, "c_A": 3.5124}, "RPBE": {"a_A": 5.7874, "c_A": 3.5836}}, "primitive_cell_in_r²SCAN": {"vectors_A": [[-2.8408, 2.8408, 1.7585], [2.8408, -2.8408, 1.7585], [2.8408, 2.8408, -1.7585]], "fractional_sites": [["W", 0.0, 0.0, 0.0], ["Ni", 0.4006, 0.1989, 0.5995], ["Ni", 0.5994, 0.8011, 0.4005], ["Ni", 0.1989, 0.5994, 0.7984], ["Ni", 0.8011, 0.4006, 0.2016]]}, "largest_difference_from_a_fuller_solution_on_the_Cartesian_axes_at_5_to_20_nm_percent": {"r²SCAN": 0.5, "PBEsol": 0.3, "RPBE": 0.4, "r²SCAN with spin–orbit coupling": 0.2}, "widths_nm": [2, 3, 4, 5, 7, 10, 15, 20, 30, 50], "mean_resistivity_uohm_cm": {"r²SCAN": {"bulk": 27.8, "film": [60.1, 50.0, 44.7, 41.4, 37.4, 34.4, 32.1, 31.0, 29.9, 29.0], "line": [94.6, 72.6, 61.3, 54.5, 46.7, 40.8, 36.2, 34.0, 31.8, 30.2]}, "PBEsol": {"bulk": 27.6, "film": [58.6, 48.9, 43.8, 40.6, 36.8, 33.9, 31.7, 30.6, 29.5, 28.7], "line": [91.6, 70.5, 59.7, 53.2, 45.7, 40.0, 35.6, 33.5, 31.4, 29.8]}, "RPBE": {"bulk": 30.9, "film": [63.9, 53.5, 48.0, 44.6, 40.6, 37.6, 35.2, 34.1, 33.0, 32.1], "line": [98.7, 76.3, 64.9, 57.9, 50.0, 44.0, 39.4, 37.2, 35.0, 33.3]}, "r²SCAN with spin–orbit coupling": {"bulk": 31.0, "film": [65.4, 54.6, 48.9, 45.3, 41.1, 38.0, 35.5, 34.3, 33.1, 32.2], "line": [102.0, 78.4, 66.5, 59.3, 50.9, 44.7, 39.9, 37.5, 35.2, 33.4]}}, "least_and_most_of_the_orientations_tried_in_r²SCAN_uohm_cm": {"film": {"5 nm": [25.9, 51.6], "10 nm": [21.9, 41.8], "20 nm": [20.0, 36.9]}, "line": {"5 nm": [33.4, 67.3], "10 nm": [25.5, 49.4], "20 nm": [21.7, 40.6]}}, "by_top_face_in_r²SCAN_uohm_cm": {"(001), with the current along [100]": {"film": {"5 nm": 51.6, "10 nm": 41.8, "20 nm": 36.9}, "line": {"5 nm": 63.3, "10 nm": 47.6, "20 nm": 39.8}}, "(001), with the current at right angles to [100]": {"film": {"5 nm": 51.6, "10 nm": 41.8, "20 nm": 36.9}, "line": {"5 nm": 63.2, "10 nm": 47.6, "20 nm": 39.8}}, "(100), with the current along [001]": {"film": {"5 nm": 25.9, "10 nm": 22.0, "20 nm": 20.0}, "line": {"5 nm": 33.4, "10 nm": 25.5, "20 nm": 21.7}}, "(100), with the current at right angles to [001]": {"film": {"5 nm": 45.3, "10 nm": 38.8, "20 nm": 35.6}, "line": {"5 nm": 63.1, "10 nm": 47.6, "20 nm": 39.8}}, "(110), with the current along [001]": {"film": {"5 nm": 25.9, "10 nm": 21.9, "20 nm": 20.0}, "line": {"5 nm": 33.4, "10 nm": 25.6, "20 nm": 21.7}}, "(110), with the current at right angles to [001]": {"film": {"5 nm": 47.0, "10 nm": 39.8, "20 nm": 36.1}, "line": {"5 nm": 67.0, "10 nm": 49.2, "20 nm": 40.4}}, "(101), with the current along [11-1]": {"film": {"5 nm": 46.1, "10 nm": 38.1, "20 nm": 34.0}, "line": {"5 nm": 59.7, "10 nm": 44.7, "20 nm": 37.2}}, "(101), with the current at right angles to [11-1]": {"film": {"5 nm": 47.0, "10 nm": 38.8, "20 nm": 34.7}, "line": {"5 nm": 60.3, "10 nm": 45.4, "20 nm": 37.9}}, "(111), with the current along [10-1]": {"film": {"5 nm": 44.3, "10 nm": 36.2, "20 nm": 32.2}, "line": {"5 nm": 56.3, "10 nm": 42.0, "20 nm": 35.0}}, "(111), with the current at right angles to [10-1]": {"film": {"5 nm": 46.8, "10 nm": 38.3, "20 nm": 34.1}, "line": {"5 nm": 59.5, "10 nm": 44.5, "20 nm": 37.1}}}, "mean_resistivity_of_a_10_nm_line": {"range_across_methods_as_percent_of_their_mean": 11.0, "over_copper's_in_the_same_functional": {"r²SCAN": 5.02, "PBEsol": 4.98, "RPBE": 5.07, "r²SCAN with spin–orbit coupling": 5.5}}, "mean_resistivity_of_a_5_nm_line": {"range_across_methods_as_percent_of_their_mean": 11.0, "over_copper's_in_the_same_functional": {"r²SCAN": 3.76, "PBEsol": 3.71, "RPBE": 3.76, "r²SCAN with spin–orbit coupling": 4.08}}, "run_times": ["r²SCAN relaxation of the crystal, with a search for lower electronic states, in the DFT code (5 atoms): 337 s on 32 vCPUs (AMD EPYC).", "PBEsol relaxation of the crystal, with a search for lower electronic states, in the DFT code (5 atoms): 444 s on 32 vCPUs (Intel Xeon).", "RPBE relaxation of the crystal, with a search for lower electronic states, in the DFT code (5 atoms): 400 s on 32 vCPUs (AMD EPYC).", "r²SCAN phonons and phonon-limited resistivity, in the DFT code (5 atoms): 9,967 s on 32 vCPUs (Intel Xeon).", "PBEsol phonons and phonon-limited resistivity, in the DFT code (5 atoms): 4,546 s on 32 vCPUs (Intel Xeon).", "RPBE phonons and phonon-limited resistivity, in the DFT code (5 atoms): 3,635 s on 32 vCPUs (AMD EPYC 9755).", "phonons and phonon-limited resistivity in the DFT code, with no result as it passed its time limit: 43,204 s on 32 vCPUs (Intel Xeon).", "r²SCAN with spin–orbit coupling phonons and phonon-limited resistivity, in the DFT code (5 atoms): 1,174 s on one H100."]}